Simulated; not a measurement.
{"formula": "Pd2US4", "space_group": "I4_1/a", "property": "surface energy and band edges", "of": {"face": "(1 0 1)", "terminations": ["S, with S at 0.58 Å and US at 0.87 Å beneath it as cut", "S, with 3 Pd at 0.15 Å beneath it as cut"]}, "method": {"name": "r²SCAN on a slab, with HSE06 for the band edges that are marked so", "program": "dft", "known_error": "Magnets with a gap are untested, and on ten faces of other crystals ionisation energies were on average 0.8 eV too low in r²SCAN and 0.4 eV off in HSE06, and up to 1.7 and 1.1 too low."}, "notes": ["The slab was started in the crystal's magnetic order, and no other was tried at the face.", "Its f electrons can settle in other orbitals than the crystal's, which isn't checked directly. In our tests that moved a metal's surface energy by about 0.1 J/m², and made an oxide's far too high.", "The band edges are the crystal's own, and leave out the face's states in the gap, which either side may hold.", "The moments are sizes, for each element's outermost atoms, however deep those lie. Each is within a sphere whose radius is about 0.4 of its atom's shortest bond, so a change in that bond at the face changes the value by that alone.", "The cut breaks 8.6 Pd–S (2.33 to 2.35 Å) and 4.3 U–S (2.80 to 2.91 Å) bonds per nm², for the two new faces together.", "The slab's two sides differ, so its energy and stress are their means, and any pair of numbers is in the order of the terminations.", "The slab's atoms weren't shaken in DFT, so any distortion that orders the orbitals at the face may have been missed. In our tests with a U on six faces whose ions have a choice of orbitals, shaking lowered two surface energies, by 12 and 23%.", "The slab is bare and stoichiometric. A learned potential (PET-OMat) chose its cut and starting positions, from which r²SCAN relaxed it, with its middle held. A reconstruction may have been missed.", "The remaining notes are on the crystal's structure and ground state.", "A partly filled 5f shell has several states in r²SCAN, and a calculation can end in one that is up to 0.1 eV per atom above the lowest, with another gap and another ranking of the magnetic orders.", "The ground state's moments on uranium are the spins alone, without the orbital moments that spin–orbit coupling brings. The real moments on uranium, and their order, may be quite different, or they may vanish.", "r²SCAN puts the filled 5f levels of uranium too high and the empty ones too low, so the real gap may be much wider than r²SCAN's.", "The ground state's two gaps alone don't show whether spin–orbit coupling has inverted the bands.", "With spin–orbit coupling a gap in r²SCAN is usually too narrow, unless the bands are inverted, so it needn't be nearer the real one than the gap without.", "r²SCAN can choose the wrong magnetic order, or give one to a crystal that really has none."], "caution": "Some of these results are doubtful; see the notes after them.", "values": {"mean_surface_energy_J_per_m2": 0.91, "ionisation_energy_eV": [5.94, 5.48], "electron_affinity_eV": [5.31, 4.85], "ionisation_energy_hse06_eV": [6.68, 6.2], "electron_affinity_hse06_eV": [5.11, 4.63], "empty_surface_states_below_conduction_bottom_eV": 0.33, "mean_tensile_surface_stress_averaged_over_directions_N_per_m": 1.2, "outer_atoms_move_out_from_slab_middle_A": [{"S": -0.25}, {"S": -0.17}], "moment_within_spheres_of_topmost_atoms_μB": [{"U": 1.28}, {"U": 1.43}], "their_moment_within_spheres_in_the_crystal_μB": [{"U": 1.96}, {"U": 1.96}]}, "structure": {"origin_choice": 2, "cell": {"a": 6.792, "c": 11.876}, "sites": [["Pd", "8c", 0, 0, 0], ["U", "4b", 0, 0.25, 0.625], ["S", "16f", 0.1505, 0.0516, 0.8242]], "relaxed_in": "r²SCAN", "starting_structure": "a calculated one from the Materials Project", "slab": {"atoms": 42, "thickness_A": 17.7, "surface_cell": {"a": 6.79, "b": 7.64, "gamma": 116.4}}}, "ground_state": {"method": "r²SCAN", "program": "dft", "energy_above_hull_meV_per_atom": 7, "magnetic_order": "ferromagnetic"}, "notes_on_the_results": {"notes": ["Relaxing forms new Pd–S bonds of 2.52 Å in place of severed ones.", "It moves Pd atoms by up to 1.3 Å, so the values are of a face that has rearranged, and may no longer end as it was cut.", "The surface stress isn't converged with thickness: a thinner slab gives 1.6 N/m.", "The values leave out spin–orbit coupling, which takes the crystal's gap from 0.63 to 0.39 eV, and can move both band edges. If it inverts the bands, the real face may have states that cross the gap.", "Another cut of this face, which the learned potential puts about as low or lower, wasn't calculated to the end or failed a check."]}, "run_times": {"this_property": ["The learned potential PET-OMat, first guess at the structure, which DFT may not use (14 atoms): 8 s on 4 vCPUs (AMD EPYC).", "The learned potential PET-OMat, screening and relaxations of candidate slabs, 3 runs (at most 96 atoms): from 71 s (1 face) to 3.5 min (12 faces) on 16 vCPUs, summing to 6.7 min.", "r²SCAN single point, 20 runs (spin-polarised): from 48 s (28 atoms, 9 k-points, cell with vacuum) to 18 min (112 atoms, 8 k-points, cell with vacuum) on 16 vCPUs, summing to 2.1 h.", "r²SCAN single point, 3 runs (spin-polarised, cell with vacuum): from 23 min (84 atoms, 40 k-points) to 38 min (112 atoms, 32 k-points) on 32 vCPUs (Intel Xeon), summing to 91 min.", "r²SCAN single point (14 atoms, 120 k-points, spin-polarised): 2.1 min on 4 vCPUs (Intel Xeon).", "r²SCAN relaxation in a fixed cell, 8 runs (spin-polarised, cell with vacuum): from 1.9 min (28 atoms, 12 k-points, 6 steps) to 20 min (70 atoms, 6 k-points, 11 steps) on 16 vCPUs (Intel Xeon), summing to 82 min.", "r²SCAN relaxation in a fixed cell (112 atoms, 15 k-points, spin-polarised, cell with vacuum, 15 steps): 57 min on 32 vCPUs (Intel Xeon).", "r²SCAN single point with band energies, 3 runs (spin-polarised, cell with vacuum): from 7.0 min (42 atoms, 25 k-points, bands at 20 k-points) to 16 min (84 atoms, 12 k-points, bands at 17 k-points) on 16 vCPUs (Intel Xeon), summing to 32 min.", "r²SCAN single point with band energies, 2 runs (14 atoms, bands at 1 k-point, spin-polarised): 16 s (3×3×3 k-mesh) and 35 s (75 k-points) on 4 vCPUs (Intel Xeon).", "HSE06 single point with band energies, 2 runs (14 atoms, 3×3×3 k-mesh, bands at 5 k-points, spin-polarised): 3.1 to 13 min each on 16 vCPUs (Intel Xeon).", "PBEsol+U single point, 2 runs (14 atoms, 16 k-points, spin-polarised): 23 to 38 s each on 4 vCPUs (AMD EPYC).", "PBEsol+U search for the lowest filling of the orbitals (14 atoms, 16 k-points, spin-polarised, light settings): 8.2 min on 4 vCPUs (AMD EPYC).", "HSE06 single point, 2 runs (28 atoms, 9 k-points, spin-polarised, cell with vacuum): 2.1 to 2.9 h each on 16 vCPUs.", "HSE06 single point, with its SCF unconverged (56 atoms, 6 k-points, spin-polarised, cell with vacuum): 16 min on 32 vCPUs (Intel Xeon).", "HSE06 single point, unfinished (56 atoms, 6 k-points, spin-polarised, cell with vacuum): 5.0 h on 32 vCPUs (Intel Xeon).", "Together these used 398 vCPU-hours.", "These runs were for 4 cuts of its faces together."]}}